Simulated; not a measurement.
{"formula": "AgCuZnSnTe4", "space_group": "I-4", "property": "point defect", "of": {"defect": "Zn on Cu's site"}, "method": {"name": "r²SCAN+rVV10 supercell at one k-point, searched from several starting structures in PBEsol, corrected for its size, and set against HSE06's band edges", "program": "VASP 6.6.1, with our DFT code for the band edges and the permittivity, and pydefect 0.10.1 for the correction", "known_error": "This sort of defect wasn't checked systematically, but donors' levels deeper than 0.1 eV were 0.4 eV from measured ones on average, and anion vacancies' 0.6 eV; formation energies were 0.5 eV off for Schottky and Frenkel pairs, nearly all in halides, and a like calculation of neutral oxygen vacancies was 0.8 eV off; those tests had no host whose gap r²SCAN closes."}, "notes": ["Charges from +1 to −1 were calculated, in a supercell of 48 atoms whose images lie 11.6 Å apart. There, at one mean-value k-point, away from Γ, VASP relaxed ten defect structures with PBEsol, and then, with r²SCAN+rVV10, the best at each charge that the defect held. A relaxation stops, often at its first step in the second functional, once it is predicted to gain under 4 meV more in the first or 8 meV in the second, and that gain is counted. One that runs out of steps may have up to 50 meV left. The size correction (after Kumagai and Oba) uses a static permittivity of 10.8 to 11.4 by axis, from our DFT code's perturbation theory with r²SCAN. That functional gives this crystal next to no gap, so the permittivity is a rough one, from a coarse k-mesh that avoids the points of high symmetry, and with the response to a field in HSE06.", "The remaining notes are on the crystal's structure and ground state.", "r²SCAN+rVV10 puts Cu's and Ag's filled d levels too high, so such a compound's gap is typically 0.6 to 1.1 eV too narrow, and can close."], "caution": "Some of these results are doubtful; see the notes after them.", "structure": {"cell": {"a": 6.198, "c": 12.423}, "sites": [["Ag", "2a", 0, 0, 0], ["Cu", "2b", 0, 0, 0.5], ["Zn", "2c", 0, 0.5, 0.25], ["Sn", "2d", 0, 0.5, 0.75], ["Te", "8g", 0.2263, 0.2468, 0.3807]], "relaxed_in": "r²SCAN+rVV10", "starting_structure": "a calculated one from the Open Quantum Materials Database"}, "values": {"host_band_gap_eV": 0.44, "stable_charges": [1, 0], "transition_levels": [{"charges": "+1/0", "above_valence_band_eV": 0.43, "below_conduction_band_eV": 0.01, "kind": "shallow donor"}], "formation_energy_with_fermi_level_at_valence_band_top_eV": {"+1": 0.15, "0": 0.58}, "formation_energy_with_fermi_level_in_mid_gap_eV": 0.37, "growth_for_these_energies": {"favours_the_defect": "most", "chemical_potentials_from_elements_at_0_K_eV": {"Zn": -1.07, "Cu": -0.16}, "in_equilibrium_with": ["the phases into which the crystal would decompose, in its place", "elemental Te", "solid Ag₂Te from the Materials Project", "solid ZnTe from the Materials Project", "solid AgSnTe₂ (structure by analogy)", "solid Cu₅Sn₂Te₇ from the Materials Project"]}}, "ground_state": {"method": "r²SCAN+rVV10", "program": "our DFT code", "energy_above_hull_meV_per_atom": 26, "magnetic_order": "none"}, "notes_on_the_results": {"notes": ["Aligned by the mean electrostatic potential, HSE06's valence-band top lies 0.34 eV below r²SCAN+rVV10's, and its conduction-band bottom 0.12 eV above r²SCAN+rVV10's, whose bands overlap by 0.03 eV with the supercell's settings. Since its bands meet or nearly do, r²SCAN+rVV10's edges needn't be the same states as HSE06's, so whatever rests on them is rough. Spin–orbit coupling is left out, and may narrow that gap by up to a few tenths of an eV. Unless it is said below, a deep level stays put while those edges move, so its depth changes by that edge's shift.", "The level (+1/0) is shallow: no deeper state of its electron was found by a search that began in PBEsol, and a hydrogen-like model with a calculated band mass of 0.088 free-electron masses binds it by under 0.01 eV.", "At a charge of +1, it has 4 Te at 2.64 Å, where Cu had 4 Te at 2.55 Å.", "These energies put the crystal 26 meV per atom above its competing phases of other formulas, which is within the functional's error, so it is taken as level with them, which narrows the chemical potentials' range or fixes them.", "At a charge of −1 the extra electrons spread widely from each of the search's usual starting structures that settled in PBEsol, whose conduction band lies too low. So four distorted starting structures were relaxed again at a k-point where that band lies 0.23 eV higher. None gave a settled structure with those electrons localised in the gap. A DX centre isn't ruled out.", "With so narrow a gap in r²SCAN the bands are far from parabolic, so the band mass is rough, and so is a shallow level's depth. Only the nearest neighbours are listed, so longer bonds may be left out."]}, "run_times": {"this_property": ["Our DFT code, r²SCAN single point, 2 runs (8 atoms): 9 s (36 k-points) and 49 s (432 k-points) on 4 vCPUs (Intel Xeon).", "Our DFT code, r²SCAN single point with band energies, 3 runs (8 atoms): from 30 s (75 k-points, bands at 4 k-points) to 54 s (200 k-points, bands at 143 k-points) on 4 vCPUs, summing to 1.9 min.", "Our DFT code, r²SCAN single point with band energies (8 atoms, 200 k-points, bands at 476 k-points): 4 s on one H100 GPU.", "Our DFT code, HSE06 single point with band energies, 2 runs (8 atoms, 75 k-points): 65 s (bands at 3 k-points) and 1.9 min (bands at 2 k-points) on 16 vCPUs (AMD EPYC).", "Our DFT code, HSE06 single point (8 atoms, 75 k-points): 60 s on 16 vCPUs (Intel Xeon 6975P-C).", "Our DFT code, r²SCAN DFPT permittivity and Born charges with their ground state, stopped by an error (8 atoms, 32 k-points): 11 s on 16 vCPUs (AMD EPYC).", "Our DFT code, HSE06 DFPT permittivity and Born charges with their ground state (8 atoms, 32 k-points): 26 min on 16 vCPUs (Intel Xeon 6975P-C).", "Our DFT code, r²SCAN DFPT Γ-point phonons with their ground state (8 atoms, 32 k-points): 63 min on 4 vCPUs (Intel Xeon 6975P-C).", "pydefect, finite-size charge corrections, 10 runs: 2 to 3 s each on 4 vCPUs, summing to 23 s.", "Its runs, timed or not, include those on the perfect crystal, and any on an element, but not those behind its hull of competing phases."]}}